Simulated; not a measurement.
{"formula": "TlNp(SO4)2", "space_group": "C2/m", "property": "band gap", "method": {"name": "HSE06, without phonons or spin–orbit coupling", "program": "dft", "known_error": "We have no test on such magnets, and in our tests on four magnetic dioxides of actinides HSE06 missed the measured gap by 0.3 eV on average."}, "notes": ["The least direct gap is taken within one spin.", "Spin–orbit coupling, which is left out, splits a partly filled f shell, and may change this gap markedly.", "Coordinates of k are in the reciprocal axes of the conventional cell.", "The remaining notes are on the crystal's structure and ground state.", "A partly filled 5f shell has several states in r²SCAN, and a calculation can end in one that is up to 0.1 eV per atom above the lowest, with another gap and another ranking of the magnetic orders. An order of the 5f electrons can distort a crystal far more here than it really does: in our tests it strained a cubic one by 3.5%.", "The ground state's moments on neptunium are the spins alone, without the orbital moments that spin–orbit coupling brings. The real moments on neptunium, and their order, may be quite different, or they may vanish.", "r²SCAN puts the filled 5f levels of neptunium too high and the empty ones too low, so the real gap may be much wider than r²SCAN's, as it was by 1.5 to 2 eV in our tests of three dioxides.", "r²SCAN can choose the wrong magnetic order, or give one to a crystal that really has none."], "values": {"band_gap_eV": 3.86, "gap_type": "indirect, but nearly direct", "valence_top_at": "zone-boundary point k = (0, 0, 0.5)", "conduction_bottom_at": "Γ", "least_direct_gap_eV": 3.88, "least_direct_gap_at": "zone-boundary point k = (0, 0, 0.5)", "band_gap_with_spin_orbit_eV": null}, "structure": {"cell": {"a": 8.039, "b": 5.396, "c": 8.905, "beta": 94.3}, "sites": [["Tl", "2a", 0, 0, 0], ["Np", "2c", 0, 0, 0.5], ["S", "4i", 0.4085, 0, 0.7218], ["O", "4i", 0.2949, 0, 0.579], ["O", "4i", 0.3215, 0, 0.8582], ["O", "8j", 0.0151, 0.2752, 0.7141]], "relaxed_in": "r²SCAN", "starting_structure": "a calculated one from the Alexandria database"}, "ground_state": {"method": "r²SCAN", "program": "dft", "energy_above_hull_meV_per_atom": 0, "band_gap_eV": 1.86, "band_gap_with_spin_orbit_eV": 1.77, "magnetic_order": "ferromagnetic", "kind_of_order_is_decided_in_this_method": false}, "notes_on_the_results": {"notes": ["Both edges belong to the majority spin.", "HSE06 with spin–orbit coupling isn't set up here for magnets. The change that the coupling makes in r²SCAN would leave a gap of 3.77 eV, but what it does to this partly filled shell there needn't hold in HSE06.", "The remaining notes are on the crystal's structure and ground state.", "The crystal's relaxation began in space group P-3m1 with 12 atoms in the primitive cell, and didn't keep that symmetry."]}, "run_times": {"this_property": ["HSE06 single point with band energies, 2 runs (12 atoms, 42 k-points, bands at 7 k-points, spin-polarised): 5.3 to 5.4 min each on 16 vCPUs (Intel Xeon).", "PBEsol+U single point, 2 runs (12 atoms, 18 k-points, spin-polarised): 16 to 92 s each on 4 vCPUs (Intel Xeon).", "PBEsol+U search for the lowest filling of the orbitals (12 atoms, 18 k-points, spin-polarised, light settings): 1.8 min on 4 vCPUs (Intel Xeon).", "Together these used 3.1 vCPU-hours."]}}